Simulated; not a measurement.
{"formula": "BaCo2Sn2O7", "space_group": "C2/m", "property": "lattice thermal conductivity", "of": {"temperature_K": 300}, "method": {"name": "the phonons' Boltzmann equation with three-phonon, four-phonon and isotope scattering but none by spins, and wave-like tunnelling between branches, on forces from r²SCAN+U", "program": "The DFT code, phono3py 4.13 and FourPhonon 1.3, with our own scripts for the force constants", "known_error": "In our test of r²SCAN near 300 K on 7 crystals with such strongly damped phonons, it was typically a factor of 1.4 from the measured value, and mostly too low. None of those was a metal or a magnet, or held hydrogen."}, "notes": ["The crystal is taken as perfectly ordered, and any mixing of its elements on one kind of site, as in a solid solution, would usually lower the conductivity, and greatly if their masses differ widely.", "The conductivity is a mean over directions, for the perfect lattice as it is at 0 K, whether or not that survives to this temperature.", "The force constants were fitted to the forces in 58 randomly displaced supercells, with Born charges found by perturbation theory with PBEsol+U, on the crystal as relaxed in that, with a U of 3.32 eV on Co.", "The forces are those of the antiferromagnetic state that was calculated, at 0 K. Heat that the spins carry is left out, and so is their scattering of phonons. That scattering would lower the lattice's part, above all where the spins are disordered. In our test at 300 K, MnF₂, MnO and MnTe, and NiO and Fe₂O₃ with a U, came out at 0.7 to 1.4 times their measured conductivities, but Cr₂O₃ at 3.4 times.", "The strongest bonds set the cubic forces' share, which says little of a loosely held atom.", "The carriers' medians are weighted by the heat that each mode carries, and that of the free path needn't be the product of the other two. These medians follow whichever modes still carry the heat, so more scattering can raise them.", "Branches are counted from the lowest at each wavevector.", "The phonons' mesh has 810 wavevectors, and a listed mode's share of the heat is that of all its equivalent wavevectors together. The modes nearest Γ also stand for the longer waves that the mesh misses, so their shares, and those of the lowest frequencies, depend on the mesh.", "Tunnelling between branches is in the conductivity, and is left out of the shares of the heat and of the medians.", "The heat capacity and the diffusivity too are the vibrations' alone.", "Wavevectors q are in the reciprocal axes of the conventional cell.", "The values leave out spin–orbit coupling.", "The remaining notes are on the crystal's structure and ground state.", "In our tests on oxides, the gap in r²SCAN with a U missed measured ones by 0.5 eV on average, and was about as often too wide as too narrow.", "r²SCAN+U can choose the wrong magnetic order, or give one to a crystal that really has none.", "With a U, an order of the d orbitals can distort a crystal far more than it really does."], "caution": "Some of these results are doubtful; see the notes after them.", "values": {"conductivity_W_per_m_K": 3.7, "conductivity_by_axis_W_per_m_K": {"a": 4.2, "b": 4.0, "c": 3.0}, "principal_conductivities_W_per_m_K": [2.8, 4.0, 4.3], "isotopically_pure_conductivity_W_per_m_K": 3.7, "conductivity_in_100_nm_grains_W_per_m_K": 2.8, "conductivity_by_axis_within_one_100_nm_grain_W_per_m_K": {"a": 3.3, "b": 3.2, "c": 2.2}, "frequency_below_which_heat_is_carried_in_100_nm_grains_cm-1": {"50%": 92, "90%": 312}, "percent_of_heat_by_the_lowest_three_branches_in_100_nm_grains": 51, "lattice_thermal_diffusivity_mm2_per_s": 1.4, "isochoric_heat_capacity_MJ_per_m3_K": 2.71, "heat_carriers": {"median_free_path_nm": 20, "median_speed_km_per_s": 3.0, "median_lifetime_ps": 6.5, "percent_of_heat_capacity_that_carries_half_the_heat": 0.73}, "frequency_below_which_heat_is_carried_cm-1": {"50%": 64, "90%": 262}, "percent_of_heat_by_frequency_cm-1": {"0 to 50": 33, "50 to 100": 32, "100 to 150": 9, "150 to 200": 10, "200 to 250": 5, "250 to 300": 3, "300 to 350": 2, "350 to 400": 1, "400 to 450": 1, "over 450": 4}, "percent_of_heat_by_branch": {"1": 12, "2": 24, "3": 26, "4": 3, "5": 3, "6": 2, "7 to 36": 29}, "modes_that_carry_the_most_heat": [{"branch": 3, "at": "q = (1/9, 0, 0)", "equivalent_wavevectors": 2, "frequency_cm-1": 43, "speed_km_per_s": 6.3, "lifetime_ps": 30, "percent_of_heat": 4.4}, {"branch": 3, "at": "q = (0, 1/9, 0)", "equivalent_wavevectors": 2, "frequency_cm-1": 40, "speed_km_per_s": 6.3, "lifetime_ps": 30, "percent_of_heat": 4.2}, {"branch": 3, "at": "q = (1/9, 0, −1/5)", "equivalent_wavevectors": 2, "frequency_cm-1": 53, "speed_km_per_s": 5.9, "lifetime_ps": 23, "percent_of_heat": 3.4}, {"branch": 3, "at": "q = (0, 1/9, 1/5)", "equivalent_wavevectors": 4, "frequency_cm-1": 60, "speed_km_per_s": 5.5, "lifetime_ps": 12, "percent_of_heat": 2.5}, {"branch": 2, "at": "q = (1/9, 1/9, 0)", "equivalent_wavevectors": 4, "frequency_cm-1": 32, "speed_km_per_s": 3.4, "lifetime_ps": 33, "percent_of_heat": 2.4}, {"branch": 3, "at": "q = (1/9, 1/9, −1/5)", "equivalent_wavevectors": 4, "frequency_cm-1": 64, "speed_km_per_s": 5.5, "lifetime_ps": 10, "percent_of_heat": 2.0}, {"branch": 2, "at": "q = (1/9, 1/9, −1/5)", "equivalent_wavevectors": 4, "frequency_cm-1": 36, "speed_km_per_s": 3.3, "lifetime_ps": 27, "percent_of_heat": 2.0}, {"branch": 3, "at": "q = (1/9, 1/9, 0)", "equivalent_wavevectors": 4, "frequency_cm-1": 56, "speed_km_per_s": 5.7, "lifetime_ps": 8.9, "percent_of_heat": 1.9}], "heat_capacity_weighted_anharmonic_linewidth_percent_of_frequency": 4.6, "cubic_forces_at_classical_thermal_displacements_percent_of_harmonic": 15, "four_phonon_percent_of_heat_carrying_phonons_scattering": 9, "tunnelling_percent_of_conductivity": 13}, "structure": {"cell": {"a": 5.888, "b": 5.899, "c": 9.079, "beta": 108.89}, "sites": [["Ba", "2a", 0, 0, 0], ["Co", "4h", 0, 0.2476, 0.5], ["Sn", "4i", 0.3827, 0, 0.7651], ["O", "2b", 0, 0.5, 0], ["O", "4i", 0.2668, 0, 0.5269], ["O", "8j", 0.1266, 0.2485, 0.7565]], "relaxed_in": "r²SCAN+U (U = 2.3 eV on Co)", "starting_structure": "a calculated one from the Alexandria database"}, "ground_state": {"method": "r²SCAN+U", "program": "dft", "energy_above_hull_meV_per_atom": 49, "magnetic_order": "antiferromagnetic"}, "notes_on_the_results": {"notes": ["Those differ slightly, which adds to the error of any difference between the runs, and can by itself fail a check.", "The direction of the lowest principal value lies 4° from the normal to a and b.", "The conductivity would be 10% higher without four-phonon scattering, and unchanged in the relaxation-time approximation.", "Our own correction for the longest sound waves, which phono3py's mesh samples poorly, gives 13% of the conductivity.", "The grains' walls are taken to scatter every phonon. The conductivity in grains includes 0.49 W/(m K) of tunnelling, which was calculated again with the walls' scattering added to the modes' widths. The values by axis within one grain include tunnelling.", "Tunnelling isn't calculated again for the mean values without four-phonon scattering and with one isotope of each element, but is held at 0.48 W/(m K).", "By the fitted force constants, the lowest optical mode at Γ is 106 cm⁻¹, moving the atoms mostly along a, with 69% of its kinetic energy on Ba and 23% on Co; and the lowest mode of the waves that double the cell, at q = (0, 0, 1/2), is 56 cm⁻¹, moving the atoms mostly along b, with 48% of its kinetic energy on Ba and 41% on Sn. A mode can be low because its atoms are heavy, so these shares needn't show which atom is held most loosely.", "At 300 K its phonons are strongly damped. Heat then also shifts their frequencies, which is left out, and can change the value by a third or more.", "A separate calculation of its harmonic spectrum, by frozen waves, found no imaginary mode at its own wavevectors.", "The remaining notes are on the crystal's structure and ground state.", "The crystal's structure is within 0.1 Å of space group I4/mmm.", "The crystal's relaxation began in space group I4/mmm with 12 atoms in the primitive cell, and didn't keep that symmetry."]}, "run_times": {"this_property": ["Drawing of randomly displaced supercells: 3 s on 4 vCPUs (Intel Xeon).", "r²SCAN+U single point, 58 runs (spin-polarised): from 44 s (96 atoms, 4 k-points) to 23 min (120 atoms, 12 k-points) on 16 vCPUs, summing to 5.3 h.", "r²SCAN+U single point (120 atoms, 6 k-points, spin-polarised): 26 min on 16 vCPUs (Intel Xeon).", "r²SCAN+U single point, 3 runs (spin-polarised): from 14 min (72 atoms, 2×2×2 k-mesh) to 51 min (120 atoms, 3 k-points) on 32 vCPUs (Intel Xeon), summing to 88 min.", "r²SCAN+U single point, with its SCF unconverged, 3 runs (spin-polarised): from 7.1 min (72 atoms, 2×2×2 k-mesh) to 21 min (120 atoms, 3 k-points) on 16 vCPUs, summing to 40 min.", "PBEsol+U single point, 4 runs (24 atoms, spin-polarised): from 24 s to 38 s (both of those: 36 k-points) on 4 vCPUs (Intel Xeon), summing to 2.1 min.", "PBEsol+U single point (24 atoms, 192 k-points, spin-polarised): 24 s on 16 vCPUs (AMD EPYC).", "PBEsol+U search for the lowest filling of the orbitals, 2 runs (24 atoms, 12 k-points, spin-polarised, light settings): 22 s to 2.9 min each on 4 vCPUs (Intel Xeon).", "PBEsol+U relaxation, 2 runs (24 atoms, spin-polarised): 24 s (72 k-points, 7 steps) and 26 s (144 k-points, 2 steps) on 16 vCPUs.", "PBEsol+U single point with band energies, 2 runs (24 atoms, 144 k-points, spin-polarised): 23 s (bands at 5 k-points) and 66 s (bands at 159 k-points) on 16 vCPUs.", "PBEsol+U DFPT permittivity and Born charges with their ground state (24 atoms, 72 k-points, 480-point k-mesh for the field's response in a reduced basis, spin-polarised): 5.6 min on 32 vCPUs (AMD EPYC).", "phono3py and FourPhonon, phonon Boltzmann transport with three-phonon scattering and randomly sampled four-phonon processes, after a fit of force constants to given forces (12 atoms, 810 three-phonon q-points): 6.8 min on 16 vCPUs (AMD EPYC).", "Together these used 155 vCPU-hours."]}}